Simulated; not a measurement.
{"formula": "K2TiP2", "space_group": "Ibam", "property": "band gap", "method": {"name": "HSE06, without phonons or spin–orbit coupling, but for the values that name the coupling", "program": "dft", "known_error": "In our tests on 150 semiconductors to which it gave 1 to 4 eV, HSE06 missed the measured gap by 0.3 eV on average, and was up to about 1 eV too narrow in ionic ones."}, "notes": ["Coordinates of k are in the reciprocal axes of the conventional cell."], "structure": {"cell": {"a": 7.025, "b": 12.925, "c": 6.33}, "sites": [["K", "8j", 0.1466, 0.3479, 0], ["Ti", "4a", 0, 0, 0.25], ["P", "8j", 0.1807, 0.0969, 0]], "relaxed_in": "r²SCAN+rVV10", "starting_structure": "a calculated one from the Alexandria database"}, "values": {"band_gap_eV": 1.09, "gap_type": "direct", "valence_top_at": "zone-boundary point k = (0, 1, 0)", "conduction_bottom_at": "zone-boundary point k = (0, 1, 0)", "least_direct_gap_eV": 1.09, "band_gap_with_spin_orbit_eV": 1.09}, "ground_state": {"method": "r²SCAN+rVV10", "program": "dft", "energy_above_hull_meV_per_atom": 3, "band_gap_eV": 0.66, "magnetic_order": "none"}, "notes_on_the_results": {"notes": ["The valence bands are as high at a point near k = (0.2, 1, 0), to within 0.01 eV.", "Spin–orbit coupling doesn't change the gap in r²SCAN on this structure, and so is taken not to change HSE06's."]}, "run_times": {"this_property": ["HSE06 single point with band energies (10 atoms, 75 k-points, bands at 5 k-points): 16 s on 16 vCPUs (AMD EPYC).", "r²SCAN single point, 2 runs (10 atoms): 6 s (32 k-points) and 7 s (128 k-points) on 4 vCPUs (AMD EPYC).", "r²SCAN single point with band energies (10 atoms, 75 k-points, bands at 96 k-points): 6 s on 16 vCPUs (AMD EPYC).", "r²SCAN single point with band energies (10 atoms, 75 k-points, bands at 11 k-points): 11 s on 4 vCPUs (Intel Xeon).", "r²SCAN+SOC single point with band energies (10 atoms, 72 k-points, with a search for the band edges over many further k-points): 10 s on 16 vCPUs (AMD EPYC).", "Together these used 10 vCPU-minutes.", "Of these, the runs added for a study of the band edges with spin–orbit coupling (methods run: r²SCAN, r²SCAN+SOC) used 5.9 vCPU-minutes.", "A calculation may also rest on runs that weren't added for it."]}}